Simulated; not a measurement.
{"material": "amorphous SiO₂/largely crystalline HfO₂ with an oxide layer of 75% In and 25% La", "family": "dipole layers between amorphous silica and largely crystalline hafnia", "design": {"dopant": "La", "codopant": "In", "share": 75}, "added_cations_1e14_per_cm2": {"In": 5.44, "La": 1.81}, "method": "Learned potentials made this structure. NEP89 quenched the two films, and PET-MAD relaxed them, and then, with every mass set to 25 u, melted the middle of the stack at 5000 K, held it at 3200 K for 4.5 ps, cooled it to 1400 K in 9 ps and then to 100 K, and relaxed it. r²SCAN at 500 eV (PAW, Γ point, dipole correction) then relaxed it for up to 12 steps, towards 0.12 eV/Å. Atoms tagged 0 stayed where the potentials put them, and those tagged 2 moved as one body. The undoped stacks' and crystalline oxides' values were calculated beforehand in the DFT code, with the same PAW files. A threshold shift is the vacuum step of a blank, which is the same stack with a layer of HfO₂, less this stack's.", "check_against_measurements": "This method missed its check: for six elements, differences between mean shifts were 0.32 V off, where 0.25 was allowed and predicting no change gives 0.44. That supports a large change's direction, and not its size. The other quantities are unchecked. No measured shift was compared for In.", "limits": "There is no silicon channel, gate metal or fixed charge, and the layer was put at the interface by hand. The potentials have no explicit long-range electrostatics. PET-MAD's energies favour large dipoles more than r²SCAN's do, so it probably exaggerates differences between layers. The slab's free faces can set its gap. The melt's height is fixed by an assumed volume for each oxide, which the added thickness mostly repeats.", "note": "This is one small glass. Its step scatters from glass to glass by 0.6 to 1.2 V, depending on the layer, so only the mean of many is a prediction. A state's shares are as the DFT code divides it among the atoms, and another division would give other shares.", "zero_of_the_shifts": "The blank only adds HfO₂ to HfO₂, which should shift nothing, yet its vacuum step lies 0.26 ± 0.05 V from that of the stack with no layer, for an unknown cause. So the zero of these shifts is unsure by about that much, and those from the blank were mostly more negative than the measured ones. This layer's mean shift is negative from the blank and positive from the stack with no layer, so the calculation doesn't show which way it moves a threshold.", "threshold_shift_of_all_cells_V": {"mean": -0.252, "standard_error": 0.069, "cells": 127, "mean_from_the_stack_with_no_layer": 0.016}, "r2SCAN": {"vacuum_step_hafnia_less_silica_eV": -2.135, "slab_gap_eV": 3.633, "highest_filled_state_shares": {"Si": 0.02, "O": 0.96, "Hf": 0.01, "In": 0.01, "La": 0.0}, "lowest_empty_state_shares": {"Si": 0.04, "O": 0.56, "Hf": 0.1, "In": 0.3, "La": 0.01}, "threshold_shift_V": 0.113, "largest_force_left_eV_per_angstrom": 0.076, "dopants": {"In": {"effective_coordination_number": 4.63, "oxygen_bond_angstrom": 2.118, "share_of_its_oxygens_on_Si": 0.52, "share_of_its_oxygens_on_Hf": 0.52}, "La": {"effective_coordination_number": 6.69, "oxygen_bond_angstrom": 2.48, "share_of_its_oxygens_on_Si": 0.23, "share_of_its_oxygens_on_Hf": 0.85}}, "Si_O_Si_bridges": 39, "oxygens_on_one_Si": 18, "O_O_bonds": 0}, "structure_from_the_learned_potentials": {"cell_angstrom": [10.5, 10.5, 29.0], "elements": "Si O Si O Si O Si Si O O O Si O Si O O O Si O O O O Si O Si O O O O Si O O O O O O Si Si Si Si Si O O O O O Si O O O O O O O O O Si O O O Si Si O O O Si O Si O O Si Si O O Hf Hf O O Hf O Hf O O O O Hf Hf O Hf O Hf O O Hf O O O O O Hf O Hf O O O O Hf O O O O Hf O O Hf O O Hf Hf O O Hf O Hf Hf O Hf O O O Hf O O O Hf O O O O O O Hf Hf O O In La O O In O O La O In O In O O O In O O In", "tags": "01010000111111011111110110011001001011101000011110000010000101001101001012122112212112211222111221112121111122121111221112221212122122122212122211111111111111111111", "positions_angstrom": [[3.743, 9.258, 7.183], [9.95, 2.172, 13.896], [0.996, 9.025, 6.341], [3.633, 1.363, 10.573], [5.669, 6.847, 7.349], [3.729, 0.395, 7.396], [1.188, 6.043, 6.022], [9.689, 3.949, 5.79], [8.4, 9.662, 12.648], [2.075, 6.939, 13.108], [4.817, 3.986, 14.717], [8.729, 1.43, 9.217], [1.504, 7.547, 10.352], [1.64, 3.705, 10.407], [6.398, 7.084, 8.774], [5.862, 6.567, 14.406], [6.422, 10.368, 11.168], [4.956, 5.503, 15.23], [0.509, 4.634, 9.758], [8.921, 0.27, 10.323], [3.389, 6.021, 15.269], [8.8, 4.233, 15.139], [3.985, 4.706, 6.143], [4.008, 2.065, 13.304], [8.606, 3.028, 13.984], [5.349, 4.508, 5.217], [6.988, 3.467, 7.051], [8.766, 2.875, 9.89], [1.77, 8.03, 15.587], [10.188, 5.199, 8.456], [9.614, 4.097, 7.418], [0.292, 8.679, 12.382], [8.946, 6.193, 8.74], [3.477, 3.138, 6.382], [3.199, 3.943, 9.956], [4.702, 2.614, 8.463], [1.999, 6.65, 14.729], [9.641, 9.013, 13.455], [4.324, 2.749, 10.008], [4.295, 1.884, 7.079], [2.412, 2.481, 12.981], [2.595, 9.152, 6.034], [4.532, 5.652, 7.394], [8.241, 4.316, 5.085], [0.747, 9.041, 7.952], [1.239, 2.171, 10.009], [0.978, 7.286, 11.897], [8.092, 8.331, 10.311], [10.39, 6.12, 11.927], [8.18, 1.117, 6.047], [0.695, 7.567, 5.675], [9.844, 1.242, 8.056], [0.072, 10.287, 5.853], [0.232, 5.026, 5.204], [1.67, 10.065, 10.167], [2.716, 5.594, 5.618], [6.854, 4.629, 5.9], [5.634, 1.477, 6.266], [7.288, 1.22, 8.458], [5.609, 2.91, 11.016], [9.772, 1.103, 6.405], [7.909, 9.756, 11.079], [5.046, 8.304, 6.846], [3.22, 8.6, 8.576], [7.34, 5.906, 10.874], [7.737, 6.877, 9.673], [6.85, 6.189, 6.409], [1.739, 8.743, 9.247], [0.929, 5.877, 7.633], [10.278, 2.436, 5.606], [2.04, 0.974, 10.744], [7.044, 1.832, 6.962], [6.303, 2.812, 18.945], [2.905, 3.091, 21.902], [0.625, 1.286, 15.279], [1.657, 6.583, 23.489], [5.76, 4.838, 23.912], [5.656, 5.291, 16.683], [5.217, 8.467, 18.572], [0.51, 4.834, 23.915], [1.657, 3.086, 23.488], [3.819, 10.089, 18.154], [8.155, 3.085, 21.903], [3.957, 1.474, 20.194], [1.996, 2.866, 14.496], [9.568, 8.333, 22.384], [6.907, 3.086, 23.489], [4.352, 6.581, 18.484], [2.766, 6.524, 19.742], [0.512, 8.334, 23.909], [4.319, 8.338, 22.384], [5.434, 10.087, 22.099], [3.809, 3.076, 17.931], [3.879, 2.422, 15.439], [9.156, 1.241, 16.318], [0.512, 1.336, 23.912], [8.154, 6.589, 21.902], [0.645, 5.769, 15.122], [1.638, 7.88, 18.925], [5.312, 4.701, 18.508], [2.953, 4.839, 23.861], [8.584, 6.537, 19.57], [0.183, 6.582, 22.099], [1.78, 1.098, 12.359], [4.083, 8.373, 20.26], [9.392, 8.284, 20.322], [8.095, 9.836, 19.798], [4.138, 4.685, 20.246], [0.185, 3.086, 22.098], [2.903, 10.085, 21.901], [7.093, 7.99, 19.181], [9.57, 4.834, 22.386], [2.755, 0.701, 15.289], [9.389, 4.837, 20.338], [8.073, 3.336, 19.806], [8.906, 1.377, 20.089], [8.204, 1.339, 23.86], [1.656, 10.084, 23.486], [6.329, 8.42, 15.018], [7.028, 5.186, 19.403], [8.976, 7.696, 14.245], [9.57, 1.336, 22.385], [5.761, 1.336, 23.914], [6.905, 6.587, 23.488], [2.605, 3.171, 19.737], [2.954, 8.336, 23.859], [10.146, 1.457, 18.123], [2.953, 1.338, 23.854], [0.744, 2.713, 16.776], [8.201, 4.837, 23.857], [4.319, 4.837, 22.385], [9.424, 10.03, 18.419], [8.204, 8.336, 23.861], [8.153, 10.087, 21.903], [5.016, 1.329, 18.476], [5.433, 3.086, 22.1], [2.904, 6.586, 21.902], [5.762, 8.339, 23.911], [6.32, 10.374, 18.96], [0.181, 10.085, 22.099], [7.684, 9.173, 16.212], [4.321, 1.336, 22.383], [6.907, 10.086, 23.49], [5.433, 6.588, 22.097], [1.711, 4.879, 19.308], [2.988, 9.489, 16.312], [10.05, 8.534, 16.678], [9.15, 3.268, 18.187], [5.406, 1.43, 16.412], [7.432, 3.935, 10.898], [1.21, 1.757, 19.477], [9.466, 6.322, 17.778], [2.014, 9.981, 19.704], [1.013, 0.007, 17.104], [7.286, 0.711, 15.649], [5.916, 10.132, 14.163], [9.434, 5.716, 13.654], [7.262, 2.063, 14.009], [1.876, 3.7, 12.044], [4.95, 8.497, 16.457], [10.154, 4.549, 16.77], [10.272, 9.933, 14.622], [8.391, 4.045, 12.729], [5.753, 1.136, 12.586]]}, "structure_after_r2SCAN": {"cell_angstrom": [10.5, 10.5, 29.0], "elements": "Si O Si O Si O Si Si O O O Si O Si O O O Si O O O O Si O Si O O O O Si O O O O O O Si Si Si Si Si O O O O O Si O O O O O O O O O Si O O O Si Si O O O Si O Si O O Si Si O O Hf Hf O O Hf O Hf O O O O Hf Hf O Hf O Hf O O Hf O O O O O Hf O Hf O O O O Hf O O O O Hf O O Hf O O Hf Hf O O Hf O Hf Hf O Hf O O O Hf O O O Hf O O O O O O Hf Hf O O In La O O In O O La O In O In O O O In O O In", "tags": "01010000111111011111110110011001001011101000011110000010000101001101001012122112212112211222111221112121111122121111221112221212122122122212122211111111111111111111", "positions_angstrom": [[3.743, 9.258, 7.183], [9.601, 2.215, 13.806], [0.996, 9.025, 6.341], [3.578, 1.396, 10.602], [5.669, 6.847, 7.349], [3.729, 0.395, 7.396], [1.188, 6.043, 6.022], [9.689, 3.949, 5.79], [8.191, 9.632, 12.618], [1.787, 6.926, 13.121], [4.491, 4.0, 14.704], [8.724, 1.449, 9.216], [1.442, 7.561, 10.348], [1.594, 3.721, 10.356], [6.398, 7.084, 8.774], [5.414, 6.596, 14.339], [6.314, 10.414, 11.05], [4.561, 5.519, 15.199], [0.47, 4.666, 9.764], [8.874, 0.324, 10.363], [2.992, 5.986, 15.288], [8.391, 4.246, 15.079], [3.985, 4.706, 6.143], [3.716, 2.08, 13.294], [8.243, 3.056, 13.925], [5.349, 4.508, 5.217], [6.988, 3.467, 7.051], [8.755, 2.916, 9.847], [1.272, 7.926, 15.586], [10.188, 5.199, 8.456], [9.614, 4.097, 7.418], [0.14, 8.751, 12.291], [8.946, 6.193, 8.74], [3.477, 3.138, 6.382], [3.151, 3.974, 9.927], [4.702, 2.614, 8.463], [1.601, 6.575, 14.718], [9.479, 9.021, 13.381], [4.259, 2.781, 9.983], [4.295, 1.884, 7.079], [2.146, 2.504, 12.947], [2.595, 9.152, 6.034], [4.532, 5.652, 7.394], [8.241, 4.316, 5.085], [0.747, 9.041, 7.952], [1.238, 2.196, 9.891], [0.781, 7.321, 11.848], [8.064, 8.388, 10.247], [10.157, 6.192, 11.814], [8.18, 1.117, 6.047], [0.695, 7.567, 5.675], [9.844, 1.242, 8.056], [0.072, 10.287, 5.853], [0.232, 5.026, 5.204], [1.677, 10.071, 10.134], [2.716, 5.594, 5.618], [6.854, 4.629, 5.9], [5.634, 1.477, 6.266], [7.288, 1.22, 8.458], [5.523, 2.962, 10.994], [9.772, 1.103, 6.405], [7.8, 9.798, 11.028], [5.046, 8.304, 6.846], [3.22, 8.6, 8.576], [7.323, 5.951, 10.872], [7.744, 6.907, 9.663], [6.85, 6.189, 6.409], [1.733, 8.736, 9.241], [0.929, 5.877, 7.633], [10.278, 2.436, 5.606], [1.962, 0.998, 10.694], [7.044, 1.832, 6.962], [5.607, 2.823, 18.902], [2.112, 3.104, 21.767], [0.204, 1.357, 15.217], [0.863, 6.596, 23.353], [4.966, 4.851, 23.777], [5.224, 5.369, 16.677], [4.523, 8.459, 18.478], [-0.283, 4.847, 23.78], [0.864, 3.098, 23.353], [3.182, 10.094, 18.062], [7.361, 3.098, 21.768], [3.23, 1.503, 20.045], [1.639, 2.898, 14.432], [8.775, 8.346, 22.249], [6.113, 3.099, 23.354], [3.648, 6.579, 18.349], [2.039, 6.519, 19.569], [-0.281, 8.347, 23.774], [3.526, 8.35, 22.249], [4.64, 10.1, 21.964], [3.209, 3.071, 17.741], [3.504, 2.449, 15.394], [8.668, 1.238, 16.141], [-0.281, 1.349, 23.776], [7.36, 6.602, 21.767], [0.299, 5.621, 15.045], [0.909, 7.871, 18.754], [4.644, 4.713, 18.416], [2.16, 4.852, 23.726], [7.879, 6.545, 19.416], [-0.611, 6.595, 21.964], [1.551, 1.14, 12.266], [3.321, 8.353, 20.13], [8.673, 8.29, 20.188], [7.418, 9.844, 19.657], [3.371, 4.701, 20.11], [-0.609, 3.099, 21.963], [2.11, 10.098, 21.766], [6.408, 7.994, 19.003], [8.776, 4.847, 22.25], [2.301, 0.761, 15.295], [8.689, 4.854, 20.203], [7.398, 3.339, 19.668], [8.214, 1.376, 19.979], [7.41, 1.352, 23.725], [0.862, 10.097, 23.351], [5.668, 8.487, 14.907], [6.333, 5.188, 19.333], [8.956, 7.682, 14.193], [8.776, 1.349, 22.25], [4.968, 1.349, 23.779], [6.112, 6.6, 23.352], [1.905, 3.163, 19.541], [2.161, 8.349, 23.724], [9.482, 1.462, 18.003], [2.16, 1.351, 23.719], [0.214, 2.722, 16.764], [7.407, 4.85, 23.722], [3.526, 4.85, 22.25], [8.7, 10.059, 18.237], [7.411, 8.349, 23.726], [7.36, 10.1, 21.768], [4.384, 1.32, 18.377], [4.64, 3.099, 21.965], [2.111, 6.599, 21.767], [4.969, 8.352, 23.776], [5.618, 10.358, 18.925], [-0.613, 10.098, 21.964], [7.172, 9.13, 15.938], [3.528, 1.349, 22.248], [6.114, 10.099, 23.354], [4.64, 6.601, 21.962], [1.022, 4.867, 19.001], [2.362, 9.499, 16.218], [9.517, 8.506, 16.564], [8.474, 3.248, 18.042], [4.972, 1.403, 16.362], [7.35, 3.972, 10.765], [0.502, 1.759, 19.406], [8.833, 6.334, 17.671], [1.325, 9.993, 19.542], [0.462, 0.004, 17.091], [6.814, 0.708, 15.463], [5.41, 10.188, 13.972], [9.187, 5.702, 13.528], [6.902, 2.092, 13.88], [1.73, 3.737, 11.986], [4.352, 8.55, 16.375], [9.667, 4.57, 16.754], [10.043, 9.978, 14.554], [8.129, 4.073, 12.66], [5.452, 1.167, 12.403]]}, "run_times": ["melt and quench of 2 cells with the learned potential PET-MAD, 64 runs (164 atoms): 2,007 to 5,425 s each on 4 vCPUs (AMD EPYC, Intel Xeon).", "r²SCAN relaxation, 127 runs (164 atoms): 134 to 1,088 s each on 16 vCPUs (AMD EPYC, Intel Xeon).", "HSE06 single point, 4 runs (164 atoms): 428 to 749 s each on 16 vCPUs (AMD EPYC)."]}